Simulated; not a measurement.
{"formula": "(AsCl4)(AsF6)", "space_group": "P4/n", "property": "band gap", "method": {"name": "HSE06, without phonons or spin–orbit coupling, but for the values that name the coupling", "program": "dft", "known_error": "In our tests on crystals of molecules or rare-gas atoms, HSE06's gap was 2 to 4.6 eV narrower than our G₀W₀'s and 3.8 narrower than one measured band gap, though 0.3 above one edge of absorption."}, "values": {"band_gap_eV": 4.87, "gap_type": "indirect", "valence_top_at": "Z", "conduction_bottom_at": "Γ", "least_direct_gap_eV": 4.91, "least_direct_gap_at": "Z", "band_gap_with_spin_orbit_eV": 4.85}, "structure": {"origin_choice": 2, "cell": {"a": 8.537, "c": 6.118}, "sites": [["As", "2a", 0.25, 0.75, 0], ["As", "2c", 0.25, 0.25, 0.3168], ["Cl", "8g", 0.059, 0.7063, 0.2001], ["F", "2c", 0.25, 0.25, 0.0354], ["F", "2c", 0.25, 0.25, 0.6024], ["F", "8g", 0.0593, 0.3233, 0.3193]], "relaxed_in": "r²SCAN+rVV10", "starting_structure": "a measured one from the Crystallography Open Database"}, "ground_state": {"method": "r²SCAN+rVV10", "program": "dft", "energy_above_hull_meV_per_atom": 0, "band_gap_eV": 3.66, "magnetic_order": "none"}, "notes_on_the_results": {"notes": ["The gap with spin–orbit coupling is HSE06's, less the 0.02 eV that the coupling takes from the gap in r²SCAN on this structure.", "The remaining notes are on the crystal's structure and ground state.", "Its volume ends 7% smaller than in the measured structure from which it began. The calculation leaves out thermal and zero-point expansion."]}, "run_times": {"this_property": ["HSE06 single point with band energies (24 atoms, 3×3×3 k-mesh, bands at 5 k-points): 27 s on 16 vCPUs (AMD EPYC).", "r²SCAN single point (24 atoms, 24 k-points): 12 s on 4 vCPUs (AMD EPYC).", "r²SCAN single point (24 atoms, 90 k-points): 8 s on 16 vCPUs (AMD EPYC).", "r²SCAN single point with band energies (24 atoms, 24 k-points, bands at 27 k-points): 9 s on 16 vCPUs (AMD EPYC).", "r²SCAN single point with band energies (24 atoms, 24 k-points, bands at 6 k-points): 13 s on 4 vCPUs (AMD EPYC).", "r²SCAN+SOC single point with band energies (24 atoms, 24 k-points, with a search for the band edges over many further k-points): 17 s on 16 vCPUs (AMD EPYC).", "Together these used 18 vCPU-minutes.", "Of these, the runs added for a study of the band edges with spin–orbit coupling (methods run: r²SCAN, r²SCAN+SOC) used 11 vCPU-minutes.", "A calculation may also rest on runs that weren't added for it."]}}